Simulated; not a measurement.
{"material": "W₂B on InGaP₂(001)", "family": "metallic compounds on III–V and II–VI semiconductors", "design": {"semiconductor": "InGaP2", "face": "(001)", "contact": "W2B"}, "name": "W₂B on InGaP₂(001)", "semiconductor": "InGaP2", "semiconductor_face": "(001)", "contact": "W2B", "contact_structure": "relaxed from COD 1511333", "contact_space_group": "I4/mcm", "spin": "none, so any magnetic order is left out", "terminating_element": null, "segregated_element": null, "method": "Periodic cells of alternating semiconductor and contact, each with two interfaces and its own orientation of the contact, which takes the strain. The learned potential PET-MAD chose each cell's endings and arrangement. Our DFT code then relaxed all but the semiconductor's middle in r²SCAN (PAW, 480 eV). A barrier joins r²SCAN's Fermi level to the bulk's HSE06 band edges through the electrostatic potential in that middle, with spin–orbit coupling in the valence edge. It and the interface energy are means of the cell's two interfaces. The interface energy is against the bulk semiconductor and the strained contact, whose strain energy is the learned potential's, at the chemical potentials given, which are in the middle of any range that is left free, and against the pure element for any added atoms. That with no reservoir has each cell at the potentials that favour it least, of those that the two crystals allow with the difference between the two mixed elements held as given. A relaxation has settled once its forces are under 0.12 eV/Å and the next step promises under 0.03 eV, or once they are under 0.35 eV/Å and two steps have gained under 0.03 eV.", "check_against_measurements": {"summary": "This method failed its comparison with measurements on such contacts. Against 47 published barriers of cleanly laid contacts on III–V crystals, nearly all pure metals and two on an antimony-covered face, it was 0.30 eV off (root mean square), and 0.19 eV too low on average. The difference between two contacts on one crystal was 0.22 eV off, which is worse than the 0.17 eV of predicting none, though the difference between two semiconductors under one metal did beat that. These compounds, the ordered alloys and interface energies are unchecked. So these values are this method's, and aren't known to be a real contact's.", "properties": {}}, "notes": ["with one cell, the barrier is that of the arrangement found, and another search could give a different one", "every interface is clean and at 0 K; the search lets the outer 3 to 4 Å of each crystal mix, which for a reactive metal can take up most or all of the contact, as that may be only 11 Å thick", "the search is short and can miss the lowest arrangement, and the barriers have no image lowering or band bending", "the k-mesh is shifted to leave out the zone's centre, so states at a band's very edge aren't sampled; a negative barrier means that the Fermi level lies in the band, and its size is rough", "VASP supplied the band edges' small steps from the k-mesh to the true extrema, and the spin–orbit shift", "the two mixed elements' chemical potentials differ as the energies of formation of InP and GaP do, or as nearly as the contact allows", "InGaP₂ is an ordered crystal, which stands for the alloy with equal parts"], "caution": "Some of these results are doubtful; see the notes after them.", "electron_barrier_eV": 0.46, "hole_barrier_eV": 1.27, "hse06_band_gap_eV": 1.73, "interface_energy_J_per_m2": 1.27, "interface_energy_with_no_reservoir_J_per_m2": 1.64, "values_are": "means over the cells", "cells_without_a_result": 0, "barrier_standard_error_eV": 0.14, "barrier_standard_error_is": "from the 0.14 eV by which such a contact's cells usually scatter", "chemical_potentials_against_the_elements_eV": {"In": -0.35, "Ga": -0.64, "P": -0.35, "W": -0.2, "B": -0.4}, "cells": [{"contact_face": "(001)", "contact_strains_percent": [1.8, 1.8], "area_angstrom2": 64.1, "formula": "B20Ga16In16P36W48", "electron_barrier_eV": 0.46, "hole_barrier_eV": 1.27, "interface_energy_J_per_m2": 1.27, "rough_electron_barriers_at_the_semiconductors_upper_and_lower_faces_from_the_field_in_its_middle_eV": [0.54, 0.38], "k_mesh": [4, 4, 1], "largest_force_eV_per_angstrom": 0.063, "relaxation_settled": true, "thickest_mixed_layer_angstrom": 0.0, "contact_atoms": 68, "contact_atoms_over_3.6_angstrom_from_the_semiconductors": 44, "structure_from_the_learned_potential": {"lattice_angstrom": [[8.004, 0.0, 0.0], [0.0, 8.004, 0.0], [-3.979, 3.99, 37.71]], "species": ["W", "W", "W", "W", "W", "W", "W", "W", "B", "B", "B", "B", "W", "W", "W", "W", "W", "W", "W", "W", "P", "P", "P", "P", "In", "In", "In", "In", "P", "P", "P", "P", "Ga", "Ga", "Ga", "Ga", "P", "P", "P", "P", "In", "In", "In", "In", "P", "P", "P", "P", "Ga", "Ga", "Ga", "Ga", "P", "P", "P", "P", "In", "In", "In", "In", "P", "P", "P", "P", "Ga", "Ga", "Ga", "Ga", "P", "P", "P", "P", "In", "In", "In", "In", "P", "P", "P", "P", "Ga", "Ga", "Ga", "Ga", "P", "P", "P", "P", "W", "W", "W", "W", "W", "W", "W", "W", "B", "B", "B", "B", "W", "W", "W", "W", "W", "W", "W", "W", "B", "B", "B", "B", "W", "W", "W", "W", "W", "W", "W", "W", "B", "B", "B", "B", "W", "W", "W", "W", "W", "W", "W", "W", "B", "B", "B", "B"], "cartesian_positions_angstrom": [[7.982, 0.653, -15.373], [7.98, 3.345, -15.373], [3.98, 4.655, -15.373], [3.978, 7.347, -15.373], [5.328, 2.0, -15.368], [2.632, 1.998, -15.369], [6.634, 6.0, -15.368], [1.326, 6.002, -15.368], [5.981, 3.999, -14.349], [1.979, 8.001, -14.349], [5.98, 8.0, -14.354], [1.978, 3.998, -14.354], [3.98, 3.428, -13.07], [7.982, 7.43, -13.07], [3.981, 0.57, -13.071], [7.983, 4.572, -13.071], [1.382, 2.001, -13.065], [5.385, 6.003, -13.064], [6.574, 2.0, -13.059], [2.572, 6.002, -13.058], [1.974, 4.0, -11.595], [5.977, 8.003, -11.595], [1.972, 0.001, -11.597], [5.973, 4.002, -11.597], [2.041, 6.007, -9.875], [6.043, 2.005, -9.874], [5.982, 6.006, -9.873], [1.98, 2.004, -9.873], [4.01, 2.006, -8.37], [0.008, 6.008, -8.371], [4.009, 6.008, -8.309], [0.007, 2.006, -8.309], [0.002, -0.004, -7.022], [0.003, 4.018, -7.022], [4.005, 8.02, -7.021], [4.004, 3.998, -7.021], [6.006, -0.0, -5.732], [6.006, 4.002, -5.732], [2.004, 8.004, -5.732], [2.004, 4.002, -5.732], [6.003, 6.003, -4.164], [6.003, 2.001, -4.164], [2.001, 6.003, -4.164], [2.001, 2.001, -4.164], [8.004, 6.003, -2.616], [0.0, 2.001, -2.616], [4.002, 6.003, -2.616], [4.002, 2.001, -2.616], [0.0, 0.0, -1.308], [0.0, 4.002, -1.308], [4.002, 8.004, -1.308], [4.002, 4.002, -1.308], [6.003, 0.0, 0.0], [6.003, 4.002, 0.0], [2.001, 8.004, 0.0], [2.001, 4.002, 0.0], [6.003, 6.003, 1.549], [6.003, 2.001, 1.549], [2.001, 6.003, 1.549], [2.001, 2.001, 1.549], [8.004, 6.003, 3.098], [0.0, 2.001, 3.098], [4.002, 6.003, 3.098], [4.002, 2.001, 3.098], [0.0, 0.0, 4.406], [0.0, 4.002, 4.406], [4.002, 8.004, 4.406], [4.002, 4.002, 4.406], [6.003, -0.006, 5.721], [6.004, 3.998, 5.72], [2.002, 7.999, 5.72], [2.001, 3.997, 5.721], [6.014, 5.999, 7.258], [1.985, 6.0, 7.257], [5.987, 1.998, 7.256], [2.012, 1.997, 7.257], [3.999, 5.983, 8.78], [8.001, 1.981, 8.781], [4.0, 1.99, 8.849], [8.002, 5.992, 8.851], [4.009, 7.963, 10.081], [0.007, 3.961, 10.082], [4.004, 4.01, 10.1], [0.002, 0.008, 10.102], [2.011, 7.981, 11.521], [6.012, 3.979, 11.521], [5.993, 7.985, 11.526], [1.992, 3.983, 11.526], [0.006, 0.57, 12.97], [4.008, 4.572, 12.97], [0.002, 3.384, 12.981], [4.004, 7.386, 12.981], [6.581, 5.985, 12.992], [1.43, 5.986, 12.994], [2.579, 1.983, 12.992], [5.432, 1.984, 12.994], [2.005, 3.983, 14.268], [2.003, 7.984, 14.269], [6.007, 7.985, 14.268], [6.006, 3.982, 14.269], [0.002, 7.331, 15.294], [0.003, 4.639, 15.294], [4.004, 3.329, 15.294], [4.005, 0.637, 15.294], [6.662, 1.982, 15.295], [1.348, 1.983, 15.296], [2.66, 5.984, 15.295], [5.35, 5.985, 15.296], [6.006, 3.983, 16.438], [2.004, 7.985, 16.438], [2.003, 3.983, 16.441], [6.006, 7.985, 16.441], [2.646, 1.984, 17.645], [6.648, 5.986, 17.645], [1.361, 5.988, 17.645], [5.363, 1.985, 17.645], [4.006, 4.627, 17.646], [0.004, 0.624, 17.646], [0.002, 3.343, 17.647], [4.004, 7.345, 17.647], [2.004, 3.984, 18.812], [6.006, 7.986, 18.812], [6.006, 3.984, 18.816], [2.004, 7.986, 18.816], [6.647, 1.985, 19.987], [2.645, 5.987, 19.987], [5.363, 5.989, 19.987], [1.361, 1.987, 19.987], [0.003, 4.628, 19.987], [4.005, 0.626, 19.987], [4.004, 3.344, 19.987], [0.002, 7.346, 19.987], [6.004, 3.986, 21.191], [2.002, 7.988, 21.191], [2.003, 3.986, 21.196], [6.005, 7.988, 21.196]]}, "structure_relaxed_in_r2scan": {"lattice_angstrom": [[8.004, 0.0, 0.0], [0.0, 8.004, 0.0], [-3.978, 3.987, 37.762]], "species": ["W", "W", "W", "W", "W", "W", "W", "W", "B", "B", "B", "B", "W", "W", "W", "W", "W", "W", "W", "W", "P", "P", "P", "P", "In", "In", "In", "In", "P", "P", "P", "P", "Ga", "Ga", "Ga", "Ga", "P", "P", "P", "P", "In", "In", "In", "In", "P", "P", "P", "P", "Ga", "Ga", "Ga", "Ga", "P", "P", "P", "P", "In", "In", "In", "In", "P", "P", "P", "P", "Ga", "Ga", "Ga", "Ga", "P", "P", "P", "P", "In", "In", "In", "In", "P", "P", "P", "P", "Ga", "Ga", "Ga", "Ga", "P", "P", "P", "P", "W", "W", "W", "W", "W", "W", "W", "W", "B", "B", "B", "B", "W", "W", "W", "W", "W", "W", "W", "W", "B", "B", "B", "B", "W", "W", "W", "W", "W", "W", "W", "W", "B", "B", "B", "B", "W", "W", "W", "W", "W", "W", "W", "W", "B", "B", "B", "B"], "cartesian_positions_angstrom": [[7.983, 0.658, -15.39], [7.981, 3.34, -15.39], [3.981, 4.66, -15.39], [3.979, 7.342, -15.39], [5.32, 2.0, -15.391], [2.639, 1.997, -15.392], [6.641, 5.999, -15.392], [1.318, 6.002, -15.391], [5.981, 4.0, -14.346], [1.979, 8.002, -14.346], [5.981, 8.002, -14.351], [1.979, 3.999, -14.351], [3.98, 3.441, -13.08], [7.982, 7.443, -13.08], [3.981, 0.557, -13.08], [7.983, 4.559, -13.08], [1.399, 1.999, -13.079], [5.401, 6.001, -13.079], [6.564, 1.998, -13.076], [2.562, 6.0, -13.076], [1.981, 3.999, -11.609], [5.982, 8.001, -11.609], [1.98, -0.001, -11.609], [5.982, 4.001, -11.609], [2.022, 6.002, -9.893], [6.024, 2.0, -9.893], [5.986, 6.002, -9.891], [1.984, 2.0, -9.891], [4.004, 2.001, -8.358], [0.002, 6.003, -8.358], [4.002, 6.003, -8.318], [0.0, 2.001, -8.318], [-0.0, -0.006, -7.026], [-0.0, 4.008, -7.026], [4.002, 8.01, -7.026], [4.002, 3.996, -7.026], [6.003, -0.0, -5.717], [6.003, 4.002, -5.717], [2.001, 8.004, -5.717], [2.001, 4.002, -5.717], [6.003, 6.003, -4.164], [6.003, 2.001, -4.164], [2.001, 6.003, -4.164], [2.001, 2.001, -4.164], [8.004, 6.003, -2.616], [0.0, 2.001, -2.616], [4.002, 6.003, -2.616], [4.002, 2.001, -2.616], [0.0, 0.0, -1.308], [0.0, 4.002, -1.308], [4.002, 8.004, -1.308], [4.002, 4.002, -1.308], [6.003, 0.0, 0.0], [6.003, 4.002, 0.0], [2.001, 8.004, 0.0], [2.001, 4.002, 0.0], [6.003, 6.003, 1.549], [6.003, 2.001, 1.549], [2.001, 6.003, 1.549], [2.001, 2.001, 1.549], [8.004, 6.003, 3.098], [0.0, 2.001, 3.098], [4.002, 6.003, 3.098], [4.002, 2.001, 3.098], [0.0, 0.0, 4.406], [0.0, 4.002, 4.406], [4.002, 8.004, 4.406], [4.002, 4.002, 4.406], [6.003, -0.003, 5.71], [6.003, 3.998, 5.71], [2.001, 8.001, 5.71], [2.001, 3.998, 5.71], [6.02, 5.998, 7.264], [1.984, 5.998, 7.264], [5.986, 1.996, 7.265], [2.018, 1.996, 7.265], [4.002, 5.998, 8.776], [8.004, 1.996, 8.777], [4.002, 1.992, 8.842], [8.004, 5.994, 8.842], [4.005, 7.97, 10.096], [0.003, 3.968, 10.096], [4.004, 4.021, 10.088], [0.002, 0.019, 10.088], [1.998, 7.987, 11.511], [6.0, 3.985, 11.511], [6.009, 7.987, 11.511], [2.006, 3.985, 11.511], [0.002, 0.565, 12.982], [4.004, 4.567, 12.982], [0.002, 3.406, 12.981], [4.004, 7.408, 12.981], [6.557, 5.986, 13.004], [1.452, 5.986, 13.004], [2.555, 1.983, 13.004], [5.454, 1.984, 13.004], [2.002, 3.984, 14.266], [2.004, 7.986, 14.27], [6.004, 7.986, 14.266], [6.006, 3.984, 14.27], [0.001, 7.325, 15.297], [0.003, 4.644, 15.299], [4.003, 3.323, 15.297], [4.005, 0.642, 15.299], [6.663, 1.982, 15.296], [1.345, 1.984, 15.295], [2.661, 5.984, 15.296], [5.347, 5.986, 15.296], [6.005, 3.984, 16.451], [2.003, 7.986, 16.451], [2.003, 3.984, 16.46], [6.005, 7.986, 16.46], [2.664, 1.98, 17.66], [6.666, 5.982, 17.661], [1.342, 5.986, 17.66], [5.344, 1.984, 17.66], [4.006, 4.643, 17.657], [0.004, 0.641, 17.657], [0.0, 3.324, 17.656], [4.002, 7.326, 17.656], [2.003, 3.984, 18.828], [6.005, 7.986, 18.828], [6.005, 3.984, 18.839], [2.003, 7.986, 18.839], [6.668, 1.981, 20.01], [2.666, 5.983, 20.01], [5.342, 5.987, 20.01], [1.34, 1.985, 20.01], [0.004, 4.645, 20.009], [4.006, 0.643, 20.008], [4.002, 3.323, 20.009], [-0.0, 7.325, 20.009], [6.005, 3.984, 21.202], [2.003, 7.986, 21.202], [2.003, 3.984, 21.213], [6.005, 7.986, 21.212]]}}], "notes_on_the_results": {"notes": ["in cell 1 the two interfaces together are rich in the semiconductor's anions, as the search could choose among a face's endings and add atoms; a real contact with fewer to draw on could have another barrier", "the search could add or remove atoms at the chemical potentials given, as if from a reservoir, and the interface energy includes what that gained; had the two crystals been their only source, with pure elements left over or the alloy's proportions shifted, the same cells would give 1.64 J/m², or less if those elements reacted in turn", "along (001) this ordered alloy is a stack of pure planes, and the search tried only three of each face's four endings, so which parent compound's layer meets the contact, and a surplus of up to a plane, may come from that limit or from only a slight preference"]}, "run_times": ["structure search with the learned potential PET-MAD, 4 runs (136 to 214 atoms): 423 to 1,049 s each on 16 vCPUs (AMD EPYC, Intel Xeon).", "r²SCAN relaxation in our DFT code (136 atoms): 170 s on 16 vCPUs (AMD EPYC).", "r²SCAN single point in our DFT code (136 atoms): 623 s on 16 vCPUs (AMD EPYC)."]}